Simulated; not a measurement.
{"formula": "K3Ca4F12", "space_group": "Im-3", "property": "plasma frequency and Fermi velocity", "method": {"name": "r²SCAN", "program": "The DFT code and BoltzTraP2 26.3.1", "known_error": "In our tests on 28 metals, its plasma frequencies missed the measured ones by 13% in the median and were mostly too high, most of all in the magnets Fe and FeSn, at 1.7 and 2.6 times the measured."}, "notes": ["BoltzTraP2 interpolated the bands from 647 irreducible k-points. The sums over the Fermi surface are at 300 K, without spin–orbit coupling. The plasma frequency is Drude's, unscreened. All electrons are taken to have one mean free path λ, which isn't calculated. Correlations that make electrons heavier are left out.", "These are the figures of the magnetic order that is given, and can change much with that order.", "The remaining notes are on the crystal's structure and ground state.", "r²SCAN can give a metal moments that are too large, or that the real one lacks, and can choose the wrong order."], "caution": "The crystal's structure or ground state is in some doubt; see the notes after the results.", "structure": {"cell": {"a": 8.791}, "sites": [["K", "6b", 0, 0.5, 0.5], ["Ca", "8c", 0.25, 0.25, 0.25], ["F", "24g", 0, 0.2281, 0.294]], "relaxed_in": "r²SCAN", "starting_structure": "a calculated one from the Alexandria database"}, "values": {"plasma_frequency_eV": 0.5, "rms_fermi_velocity_1e5_m_per_s": 0.39, "resistivity_times_mean_free_path_1e-16_ohm_m2": 86.3, "spin_polarisation_of_current_percent": -100}, "ground_state": {"method": "r²SCAN", "program": "dft", "energy_above_hull_meV_per_atom": 84, "magnetic_order": "ferromagnetic", "kind_of_order_is_decided_in_this_method": false}, "notes_on_the_results": {"notes": ["The mean plasma frequency is 0.01 eV for the majority spin and 0.50 eV for the minority spin, which add in squares. In these sums the two spins have 0.00 and 1.14 states per eV and atom. With one relaxation time, the current's spin polarisation is 100%, in favour of the minority spin.", "The remaining notes are on the crystal's structure and ground state.", "The magnetic order is undecided, since the lowest states are too close to rank with confidence.", "The crystal's carriers and moments are those of holes in its anions' p bands. A functional without exact exchange spreads such holes too far, and so can a hybrid on the same symmetric structure. A real crystal would probably trap them, on single anions or in bonds between two, and not be a magnetic metal."]}, "run_times": {"this_property": ["r²SCAN single point with band energies, 10 runs (19 atoms, 256 k-points, spin-polarised): from 11 s (bands at 45 k-points) to 1.7 min (bands at 320 k-points) on 16 vCPUs, summing to 9.8 min.", "BoltzTraP2, band interpolation and Boltzmann transport, 5 runs (19 atoms, 29 bands): from 9 s (45 irreducible k-points) to 20 s (647 irreducible k-points) on 4 vCPUs (AMD EPYC), summing to 60 s.", "Together these used 2.7 vCPU-hours."]}}